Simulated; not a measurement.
{"material": "amorphous Ga₂₇Ge₅Se₆₈", "nominal_atomic_percent": {"Ga": 27.0, "Ge": 5.0, "Se": 68.0}, "how_its_cells_were_made": "A learned potential (a NEP) cooled 6 melts of about 100 atoms (starting temperature 1200 K) at 0.7 K/ps, under 0.3 GPa, and another, PET-MAD, annealed them. VASP, in r²SCAN+rVV10 without spin, then relaxed each glass's atoms and volume at 0 K. The melts were cooled under a load, which was chosen to bring six trial glasses near their measured densities. So fast a quench leaves more disorder than a real glass has, and the composition may really crystallise or unmix.", "cell": "Number 5 of 6. One cell's values scatter about the glass's.", "atoms_in_the_cell": {"Ga": 26, "Ge": 5, "Se": 66}, "structure": {"method": "A learned potential's quench, last relaxed in r²SCAN+rVV10 by our DFT code.", "cubic_cell_side_angstrom": 13.942, "positions_angstrom": {"Ga": [[2.31, 10.31, 9.25], [0.96, 0.54, 4.72], [8.07, 4.02, 11.52], [11.26, 6.38, 5.82], [4.5, 5.32, 11.3], [5.57, 12.47, 10.61], [5.66, 11.39, 0.43], [13.66, 1.63, 7.71], [9.1, 13.77, 10.28], [1.37, 7.54, 10.92], [13.73, 11.85, 7.41], [4.06, 13.18, 2.46], [0.35, 8.61, 6.85], [12.9, 5.86, 8.56], [6.74, 0.59, 13.11], [8.74, 4.63, 4.2], [8.28, 10.3, 9.12], [1.53, 2.33, 1.42], [9.73, 1.49, 13.68], [2.92, 13.88, 8.09], [3.03, 2.82, 9.33], [1.76, 9.99, 1.46], [11.09, 8.48, 9.12], [7.97, 7.42, 4.9], [4.5, 5.06, 4.34], [10.28, 7.85, 2.58]], "Ge": [[10.86, 2.64, 10.12], [12.45, 0.97, 2.06], [2.79, 7.51, 2.8], [6.51, 10.88, 3.98], [12.12, 9.33, 0.69]], "Se": [[13.68, 6.3, 6.17], [8.58, 13.69, 5.6], [3.28, 6.66, 9.55], [1.23, 1.09, 9.5], [13.8, 4.54, 10.34], [0.58, 2.62, 5.77], [10.12, 0.89, 2.0], [13.68, 11.09, 0.9], [2.8, 1.16, 3.21], [8.56, 2.11, 9.71], [10.58, 8.24, 11.5], [4.68, 12.19, 4.55], [7.69, 2.83, 13.62], [11.02, 4.35, 4.62], [11.55, 13.82, 9.85], [5.92, 10.62, 12.1], [0.3, 11.51, 9.65], [7.56, 5.42, 6.13], [8.63, 11.96, 3.98], [6.51, 4.95, 9.92], [7.48, 12.59, 9.01], [13.05, 0.29, 13.59], [1.78, 12.78, 6.23], [4.82, 5.05, 6.71], [2.81, 4.39, 1.28], [6.52, 9.73, 1.91], [7.52, 2.67, 3.32], [2.61, 9.06, 7.23], [12.0, 13.7, 7.5], [7.47, 7.27, 10.58], [4.13, 11.87, 8.77], [0.21, 5.97, 12.2], [5.21, 6.52, 13.3], [4.51, 1.64, 7.88], [13.35, 3.09, 2.16], [10.2, 8.41, 5.0], [13.53, 8.18, 9.22], [3.23, 3.4, 11.64], [13.06, 13.34, 3.67], [8.93, 13.33, 12.66], [12.34, 9.63, 12.28], [12.42, 7.22, 1.72], [3.24, 11.84, 0.63], [10.49, 6.33, 8.19], [2.81, 9.3, 11.39], [7.5, 6.46, 12.84], [6.92, 1.29, 5.24], [11.89, 3.22, 8.07], [2.63, 4.91, 7.99], [5.13, 0.66, 11.47], [5.06, 7.14, 3.28], [8.25, 6.46, 2.58], [6.59, 8.9, 8.09], [6.17, 8.92, 5.62], [11.73, 2.38, 12.6], [12.96, 10.28, 5.84], [1.3, 1.03, 13.33], [5.4, 3.49, 2.64], [2.29, 7.82, 0.53], [1.92, 9.42, 3.79], [2.08, 5.16, 3.44], [8.44, 9.64, 11.54], [6.33, 13.57, 1.36], [9.92, 9.87, 1.32], [10.4, 4.68, 11.41], [10.39, 10.45, 8.14]]}}, "density": {"method": "The volume that VASP's r²SCAN+rVV10 gave after the learned potential's quench.", "known_error": "It was about 4% under the measured density in 32 chalcogenide glasses and films.", "g_per_cm3": 4.53}, "thermal_conductivity": {"method": "Calculated by the harmonic theory of Allen and Feldman, in r²SCAN+rVV10 without spin, by our plane-wave PAW DFT code. That relaxed the cell's atoms again at its volume, to 0.003 eV/Å, and found its force constants by perturbation theory, at 420 eV and Γ. They were interpolated to 4×4×4 wavevectors, with the long-ranged forces of the Born charges. A mode's diffusivity sums its couplings to the others by the heat flux, and we gave that sum's delta function a Gaussian's standard deviation of 0.46 meV, which is four spacings of the lower half of the modes. The modes have Bose–Einstein statistics, and the structure is frozen at every temperature. Anharmonicity, the long free paths of sound waves, any electrons' heat and a film's interfaces are left out.", "known_error": "It usually reads low, and it failed its check on changes. For about 35 chalcogenide glasses and films at room temperature, it gave a median of about 0.75 of the measured value, and 0.6 to 1.15 for eight in ten. Most bulk selenides read about 0.7, as did Ge₂Sb₂Te₅, the best-measured film, while one laboratory's films and two Te-rich glasses mostly read high. It followed the changes among bulk Ge–Ga–Se glasses, but among like tellurides it did worse than assuming none. Other temperatures are unchecked, and many such glasses soften or crystallise below 600 K.", "at_300_k_w_per_m_k": 0.191, "along_x_y_and_z_at_300_k_w_per_m_k": [0.212, 0.202, 0.16], "by_temperature_w_per_m_k": {"100 K": 0.165, "150 K": 0.18, "200 K": 0.186, "250 K": 0.19, "300 K": 0.191, "400 K": 0.193, "500 K": 0.194, "600 K": 0.195}}, "dielectric_response": {"method": "Perturbation theory in r²SCAN+rVV10 by our DFT code, on one shifted k-point, with the ions' part from the harmonic modes at Γ. One soft mode can dominate that part in a cell.", "known_error": "These weren't checked against measurements, and defect levels in a quenched cell's gap can inflate them. In 99 chalcogenide cells the electronic constant was a median 6% above that of a method in VASP, and the static one 9%.", "electronic_dielectric_constant": 7.28, "static_dielectric_constant": 12.9, "mean_born_charges_e": {"Ga": 2.44, "Ge": 2.72, "Se": -1.17}}, "run_times": ["r²SCAN+rVV10 relaxation, perturbation theory with a field and Allen–Feldman sums in our DFT code (97 atoms): 3,307 s on 16 vCPUs (AMD EPYC)."]}